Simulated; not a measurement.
{"material": "A free film of polar orthorhombic (Pca2₁) HfO2 with (001) faces, 6 layers of cations thick, at its crystal's own lattice, with 1 × (HCl taken up) on each face of the cell", "series": ["A free film of polar orthorhombic (Pca2₁) HfO2 with (001) faces, 6 layers of cations thick, at its crystal's own lattice, with both faces ended alike. What changes is the ending.", "A free film of HfO2 with faces that come from the fluorite cube's {100}, 6 layers of cations thick, at its crystal's own lattice, with 1 × (HCl taken up) on each face of the cell. What changes is the phase and its face.", "A free film of a compound in the phase polar orthorhombic (Pca2₁) with (001) faces, 6 layers of cations thick, at its crystal's own lattice, with 1 × (HCl taken up) on each face of the cell. What changes is the compound.", "A free film of polar orthorhombic (Pca2₁) HfO2 with (001) faces, 6 layers of cations thick, at its crystal's own lattice, with n × (HCl taken up) on each face of the cell. What changes is the number n."], "method": "Plane-wave PAW DFT in VASP 6.6.1, with static nuclei and a 600 eV cutoff, on a neutral periodic film of Hf12O24Cl2H2 with 14 Å of vacuum and a dipole correction. It was cut from the crystal's r²SCAN+rVV10 structure (indexed on a cell of 5.225, 5.015 and 5.038 Å at 90.0°, 90.0° and 90.0°), with a face of 5.015 × 5.225 Å at 90.0°. Energies are on a 2×2 k-mesh that is shifted off Γ. Levels are on a 2×2 one with Γ, which can miss a band's edge, and so are HSE06's energies, as differences from r²SCAN+rVV10's. One-shot HSE06 is HSE06's energy and levels on r²SCAN+rVV10's orbitals, without self-consistency. There is no vibrational energy, substrate or electrode. The learned potential PET-MAD, with an electrostatic term of ours, relaxed 861 arrangements of a face on 1 cut of the crystal, with the inside held, and then 59 whole films. It also relaxed 2 starts made from the forms that like films take at another thickness or strain, in a smaller cell or in a like compound. With steps from PET-MAD, r²SCAN+rVV10 relaxed 5 structures, and this is the lowest. The others ended +1.42, +1.43, +1.43 and +1.46 eV from it. One that only DFT keeps may have little or no barrier against leaving its phase. No larger cell was searched, and no other phase unless this film or a like one fell into it. Every atom was free, with no symmetry. The other functionals' values are single points on that structure and on its crystal's. By our own marks, a film keeps its phase if at most a twentieth of its middle layers' bonds break, as few are new, and as vectors they lie within 0.35 Å of the crystal's on average. A bond that moves by over 1.2 Å counts as broken.", "known_errors": ["We have no measured energy for this sort of ending.", "The crystals' ionisation energies in HSE06, one-shot or self-consistent, against 9 from photoemission on oxides and GaN: 7% off on average (our mark is 10%), and 3 are too large in size; the changes between them are 71% off (mark 50%), and 24 of 27 go the right way. This missed our marks.", "A search with twice the effort, from another seed, found a lower form, by over 0.02 J/m², in 3 of 34 films with an ending or moved ions that keep their phase. The largest gain was 0.09 J/m², or 8% of their mean surface energy.", "The records give the forms so found, but a film with no such start may have missed as much.", "With hydrogen on the faces, the levels depend on which of several nearly tied arrangements is lowest. In 33 of our first 94 watered films with several forms, those within 0.1 eV of each other differed by over 0.5 eV in the vacuum's step, and by up to 1.9 eV, or 30% of an ionisation energy.", "In PBEsol, Quantum ESPRESSO's energies for each area differ from VASP's by 1.1% on average, in 82 of our bare films.", "On average over the 348 of our bare HfO2 films that had both, one-shot HSE06 differs from self-consistent HSE06 by 0.3% in the energy for each area, +0.05 eV (+0.6%) in the ionisation energy and +0.13 eV (+2.5%) in the gap.", "Another code, our DFT code, with its own PAW files, puts the polar, antipolar and tetragonal crystals' r²SCAN+rVV10 energies over the monoclinic's within 2.1 meV per cation of VASP's, and within 3.5%."], "doubts": ["Some of these results are doubtful; see the notes after them."], "thickness_at_the_crystal's_density_nm": 1.51, "r²SCAN+rVV10_phase": "Of the 42 bonds that its middle has as cut, it has broken 17, and it has made 6 new. As vectors they lie 1.19 Å from the crystal's. The coordination there is 6.7. So it has left its phase, as it was cut. Of the compound's crystals that we calculated, each turned and strained to fit, the nearest to its middle is monoclinic (P2₁/c), with the atoms a root-mean-square 0.04 Å off, and the next is polar orthorhombic (Pca2₁), at 0.42 Å.", "energies": {"about": "The film's energy over that of its crystal and the gases, for the area of its two faces, so it's their mean. The cell takes up 2 HCl, as free molecules at 0 K.", "excess_energy_J_per_m2": {"r²SCAN+rVV10": 0.533, "r²SCAN": 0.359, "PBEsol": 0.298, "LDA": 0.328, "one-shot HSE06": 0.271, "HSE06": 0.266, "spread_as_percent_of_the_main_value": 50}, "the_compound's_usual_phase": "monoclinic (P2₁/c)", "the_film's_energy_over_that_phase's_crystal_and_the_gases_meV_per_cation": {"r²SCAN+rVV10": 190.2, "r²SCAN": 159.6, "PBEsol": 141.3, "LDA": 138.0, "one-shot HSE06": 145.8, "HSE06": 145.0}, "its_own_crystal's_part_of_that_meV_per_cation": {"r²SCAN+rVV10": 44.8, "r²SCAN": 61.7, "PBEsol": 60.0, "LDA": 48.6, "one-shot HSE06": 71.9, "HSE06": 72.4}, "coverage": "3.82 × (HCl taken up) per nm²", "energy_of_the_change_from_the_bare_film_eV": {"for": "each (HCl taken up)", "r²SCAN+rVV10": -2.22, "r²SCAN": -1.979, "PBEsol": -1.961, "LDA": -2.425, "one-shot HSE06": -1.817, "HSE06": -1.815, "methods_agree_on_the_sign": "yes"}}, "r²SCAN+rVV10_stress": {"about": "The film's stress beyond its crystal's, as the mean of its two faces. It's positive where a face would shrink, and x is along the cell's first axis.", "excess_stress_N_per_m": {"xx": -1.68, "yy": -0.32, "xy": 1.68}}, "r²SCAN+rVV10_polarisation": {"the_crystal's_bound_charge_by_formal_charges": "0.91 e on each face of the cell (56 μC/cm²), positive on the bottom"}, "levels_eV": {"the_top's_vacuum_over_the_bottom's": {"r²SCAN+rVV10": -0.57, "r²SCAN": -0.57, "PBEsol": -0.55, "LDA": -0.57, "HSE06": -0.57}, "about_the_edges": "Against the vacuum beside each face. The film's own edges are its last filled and first empty levels, wherever in the film they lie.", "the_film's_own_edges": {"r²SCAN+rVV10": {"top": {"ionisation_energy": 7.37, "electron_affinity": 3.15}, "bottom": {"ionisation_energy": 7.94, "electron_affinity": 3.72}, "gap": 4.22}, "one-shot HSE06": {"top": {"ionisation_energy": 8.06, "electron_affinity": 2.68}, "bottom": {"ionisation_energy": 8.63, "electron_affinity": 3.26}, "gap": 5.38}, "HSE06": {"top": {"ionisation_energy": 8.02, "electron_affinity": 2.78}, "bottom": {"ionisation_energy": 8.59, "electron_affinity": 3.35}, "gap": 5.24}}}, "r²SCAN+rVV10_structure": {"about": "Coordinations are Hoppe's effective ones, with their weighted bond lengths. An anion's charge is Bader's, with its hydrogens'. A face's anions are those down to 1.2 Å under its outer layer of cations.", "space_group_within_0.05_A": "P1", "its_cut_leaves_two_like_faces": false, "the_crystal": {"coordination": 6.8, "bond_A": 2.131, "bader_charge_e": 2.66, "anions": ["4 O on 3 cations at 2.10 Å, -1.32 e", "4 O on 4 cations at 2.17 Å, -1.34 e"]}, "layers_of_cations_from_the_top": {"coordination": [5.5, 6.7, 6.7, 6.7, 6.6, 6.1], "bond_A": [2.104, 2.123, 2.123, 2.123, 2.12, 2.148], "bader_charge_e": [2.61, 2.65, 2.65, 2.65, 2.65, 2.6]}, "spacings_between_them_A": [2.544, 2.581, 2.586, 2.588, 2.602], "their_changes_from_the_crystal's_percent": [1.0, 2.5, 2.7, 2.8, 3.3], "each_face's_anions_and_any_foreign_ones_inside": {"top": ["1 Cl on 1 cation at 2.44 Å, -0.69 e", "1 O on 2 cations at 1.97 Å, -1.25 e", "1 O on 3 cations at 2.05 Å, -1.28 e", "1 O on 4 cations at 2.19 Å, -1.35 e", "1 OH on 2 cations at 2.13 Å, -0.66 e"], "bottom": ["1 Cl on 2 cations at 2.61 Å, -0.66 e", "1 O on 2 cations at 1.98 Å, -1.22 e", "1 O on 3 cations at 2.08 Å, -1.29 e", "1 O on 4 cations at 2.19 Å, -1.35 e", "1 OH on 2 cations at 2.13 Å, -0.70 e"]}, "cell_A": [[5.015, 0.0, 0.0], [0.0, 5.225, 0.0], [0.0, 0.0, 31.1]], "fractional_positions": {"Cl": "0.0768 0.8204 0.7749; 0.8946 0.2683 0.2251", "H": "0.2198 0.3410 0.7681; 0.5130 0.9999 0.2578", "O": "0.2331 0.3114 0.7376; 0.6123 0.8644 0.7103; 0.7629 0.3459 0.6880; 0.1061 0.7530 0.6657; 0.2104 0.2311 0.6571; 0.5495 0.6335 0.6298; 0.6960 0.1397 0.6058; 0.0352 0.7358 0.5810; 0.1403 0.2559 0.5743; 0.4791 0.8503 0.5488; 0.6175 0.3472 0.5228; 0.9577 0.7550 0.4977; 0.0629 0.2348 0.4911; 0.4047 0.6452 0.4663; 0.5369 0.1464 0.4390; 0.8809 0.7343 0.4149; 0.9849 0.2543 0.4076; 0.3260 0.8440 0.3829; 0.4610 0.3461 0.3551; 0.8055 0.7521 0.3333; 0.9036 0.2346 0.3232; 0.2479 0.6416 0.2983; 0.3961 0.1281 0.2722; 0.7279 0.7557 0.2533", "Hf": "0.9688 0.0340 0.7073; 0.4314 0.5483 0.6943; 0.9111 0.4515 0.6253; 0.3434 0.9555 0.6126; 0.8331 0.0361 0.5426; 0.2664 0.5377 0.5294; 0.7556 0.4542 0.4595; 0.1862 0.9525 0.4461; 0.6736 0.0395 0.3762; 0.1122 0.5338 0.3629; 0.6028 0.4678 0.2902; 0.0181 0.9468 0.2817"}}, "notes_on_the_results": {"doubts": ["This film has left the phase that it was cut from, so its values are those of what it became, and its energy for each area isn't that phase's surface energy. ", "The bare film leaves this phase, so the energy of the change from it includes that, and is only rough. "]}, "run_times": ["a crystal's r²SCAN+rVV10 relaxation in VASP, with steps from PET-MAD, 6 runs (12 atoms): 264 to 519 s each on 8 vCPUs (AMD EPYC).", "a search of the faces with the learned potential PET-MAD, 5 runs (36 to 40 atoms): 329 to 626 s each on 16 vCPUs (AMD EPYC, Intel Xeon).", "a film's r²SCAN+rVV10 relaxation in VASP, with steps from PET-MAD, 16 runs (36 to 40 atoms): 500 to 2,429 s each on 16 vCPUs (AMD EPYC, Intel Xeon).", "relaxations with the learned potential PET-MAD, 3 runs (36 to 40 atoms): 29 to 85 s each on 8 vCPUs (Intel Xeon).", "a film's single points in VASP, in r²SCAN+rVV10, r²SCAN, PBEsol and the LDA, with Bader's charges by critic2, 2 runs (36 to 40 atoms): 587 to 592 s each on 16 vCPUs (AMD EPYC, Intel Xeon).", "a film's one-shot HSE06 single point in VASP, after one in r²SCAN+rVV10, 2 runs (36 to 40 atoms): 302 to 421 s each on 16 vCPUs (AMD EPYC).", "a film's HSE06 single point in VASP, after one in r²SCAN+rVV10, 2 runs (36 to 40 atoms): 1,267 to 1,789 s each on 32 vCPUs (AMD EPYC).", "a crystal's single points in VASP, in r²SCAN+rVV10, r²SCAN, PBEsol and the LDA, with Bader's charges by critic2, 2 runs (12 atoms): 144 to 257 s each on 8 vCPUs (AMD EPYC).", "a crystal's one-shot HSE06 single point in VASP, after one in r²SCAN+rVV10, 3 runs (12 atoms): 109 to 135 s each on 8 vCPUs (AMD EPYC).", "a crystal's HSE06 single point in VASP, after one in r²SCAN+rVV10 (12 atoms): 427 s on 16 vCPUs (AMD EPYC).", "a crystal's HSE06 single point in VASP, after one in r²SCAN+rVV10, 2 runs (12 atoms): 583 to 599 s each on 32 vCPUs (AMD EPYC).", "a crystal's r²SCAN+rVV10 relaxation in VASP, with steps from PET-MAD, 3 runs (12 to 24 atoms): 415 to 482 s each on 16 vCPUs (AMD EPYC).", "a crystal's single points in VASP, in r²SCAN+rVV10, r²SCAN, PBEsol and the LDA, with Bader's charges by critic2 (12 atoms): 176 s on 16 vCPUs (AMD EPYC).", "a film's relaxation in VASP, with steps from PET-MAD, with no result: 3,354 s on 16 vCPUs (Intel Xeon).", "a molecule's r²SCAN+rVV10 relaxation in VASP, and its single points in the other functionals (2 atoms): 239 s on 16 vCPUs (AMD EPYC)."]}